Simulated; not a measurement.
{"formula": "KSc5S8", "space_group": "C2/m", "property": "effective masses", "method": {"name": "r²SCAN without spin–orbit coupling or phonons, as the bare bands' conductivity masses, averaged over each edge's carriers at 300 K", "program": "The DFT code and BoltzTraP2 26.3.1", "known_error": "In our tests against HSE06 with spin–orbit coupling, r²SCAN's mean masses were 8% off for the electrons of 12 semiconductors and 13% off for the holes of nine, which were mostly too light."}, "notes": ["A carrier's mass is the harmonic mean over directions.", "The distance to the next band is the least at one k-point, among the states within 0.1 eV of the edge.", "Coordinates of k are in the reciprocal axes of the conventional cell.", "The remaining notes are on the crystal's structure and ground state.", "The gap in r²SCAN is typically 20 to 30% too narrow, by our tests."], "values": {"electron_mass_mₑ": 1.4, "electron_masses_by_direction_mₑ": {"along b": 0.71, "at 4° from a": 1.6, "at 4° from the normal to the ab plane": 5.0}, "electron_density_of_states_mass_mₑ": 3.1, "effective_density_of_conduction_states_at_300_K_per_cm3": 1.3e+20, "conduction_bottom_at": "zone-boundary point k = (1, 0, 0)", "distance_to_the_next_conduction_band_eV": 0.23, "hole_mass_mₑ": 0.77, "hole_masses_by_direction_mₑ": {"along b": 0.51, "at 4° from the normal to the bc plane": 0.63, "at 4° from c": 3.0}, "hole_density_of_states_mass_mₑ": 1.1, "effective_density_of_valence_states_at_300_K_per_cm3": 2.9e+19, "valence_top_at": "Γ", "distance_to_the_next_valence_band_eV": 0.0}, "structure": {"cell": {"a": 19.142, "b": 3.733, "c": 9.166, "beta": 104.95}, "sites": [["K", "2a", 0, 0, 0], ["Sc", "2d", 0, 0.5, 0.5], ["Sc", "4i", 0.1555, 0, 0.4562], ["Sc", "4i", 0.2042, 0, 0.8414], ["S", "4i", 0.0784, 0, 0.6481], ["S", "4i", 0.2674, 0, 0.3503], ["S", "4i", 0.3313, 0, 0.0094], ["S", "4i", 0.4188, 0, 0.6883]], "relaxed_in": "r²SCAN", "starting_structure": "a calculated one from the Alexandria database"}, "ground_state": {"method": "r²SCAN", "program": "dft", "energy_above_hull_meV_per_atom": 13, "magnetic_order": "none"}, "run_times": {"this_property": ["r²SCAN single point with band energies, 6 runs (14 atoms, 36 k-points): from 7 s (bands at 60 k-points) to 29 s (bands at 265 k-points) on 16 vCPUs, summing to 1.7 min.", "BoltzTraP2, band interpolation and Boltzmann transport (14 atoms, 5 bands, 716 irreducible k-points): 29 s on 4 vCPUs (AMD EPYC).", "Together these used 29 vCPU-minutes."]}}